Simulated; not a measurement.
{"series": "The residual resistivity of TaC (rock salt) with Ru on sites of Ta", "what_changes": "their number", "about": "These values are gathered from the members' own records, and the series may have further members that aren't given here. A pair of members is compared in the methods that have both. The methods disagree on it if two put it in opposite orders, each by more than any stated margin, and it's otherwise too close to tell if one is within that margin. Signs are counted likewise. A percentage is null where the mean size is within the margin. Agreement between methods doesn't show that they're right.", "quantities": [{"quantity": "the residual resistivity, in µΩ·cm", "methods_and_checks": ["The Kubo–Greenwood formula on plane-wave DFT in VASP, with our own extrapolation from an added scattering rate η to none, in three random supercells of about 200 sites, with their atoms at rest after relaxations by a learned potential and then PBEsol. The cells' scatter leaves a value unsure by several per cent or more, in all the methods alike, so close members' order is unsure. We didn't calculate whether a crystal would hold so much disorder. We compared about 680 of our results with about 3 defects for each 100 sites, in PBEsol, with the dilute limit by another method and program, which they needn't match exactly. In hosts with ample carriers, about 530 defects with no spin gave a median of 0.99 times that limit, with four fifths between 0.78 and 1.22 times, and all between 0.3 and 2.5. Another 70 weak scatterers, whose limit is under 5 µΩ·cm, gave 0.8 to 2.3 times, and 34 that were run with spin 0.2 to 1.9. In semimetals and other hosts with few carriers, 46 gave 0.1 to 3.3 times. That leaves out the cases that we call unresolved and ten whose guests lay in another place, and no larger amount was compared. The functionals share these errors, so their spread is no bound on them. This method narrowly passed its lab check on crystals. r²SCAN (or PBEsol, for three with moments) was off by a factor of 1.32 on average, where our limit for passing is 1.35, against the measured residual resistivities of 21 crystals with 2 to 26% of vacancies or solutes. It gave 0.6 to 1.3 times the measured value, but 3.5 times for one nitride whose perfect crystal is unstable. It put in the right order all ten pairs that differ only in amount, and whose measured values differ by over 20%. None had interstitials or exchanged atoms, and none was of NiAl, TiN, Ru, Mo, Rh or Ir."], "members": [{"member": "2.9 for each 100 of all its sites, which is 6% of its Ta sites", "r²SCAN": 48.4, "PBEsol": 48.7, "LDA": 48.6}, {"member": "12.0 for each 100 of all its sites, which is 24% of its Ta sites", "r²SCAN": 212.0, "PBEsol": 202.0, "LDA": 201.0}], "agreement": {"margin": 2.0, "all methods": {"on_each_member's_sign": {"agree": 2, "disagree": 0}, "on_each_pair's_order": {"agree": 1, "disagree": 0}}, "PBEsol against r²SCAN": {"on_each_member's_sign": {"agree": 2, "disagree": 0}, "on_each_pair's_order": {"agree": 1, "disagree": 0}, "mean_difference": -4.85, "mean_absolute_difference_as_percent_of_the_mean_size": 4.0, "mean_absolute_difference_in_changes_between_members_as_percent_of_their_mean_size": 6.3}, "LDA against r²SCAN": {"on_each_member's_sign": {"agree": 2, "disagree": 0}, "on_each_pair's_order": {"agree": 1, "disagree": 0}, "mean_difference": -5.4, "mean_absolute_difference_as_percent_of_the_mean_size": 4.3, "mean_absolute_difference_in_changes_between_members_as_percent_of_their_mean_size": 6.8}}}]}